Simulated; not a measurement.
{"formula": "Sr2HoMoO6", "space_group": "P2_1/c", "property": "phonon spectrum", "method": {"name": "harmonic phonons by finite displacements in r²SCAN+U", "program": "Our DFT code for the forces and phonopy 4.13 for the interpolation, with our own scripts for the force constants and sums", "known_error": "In our tests of r²SCAN on magnetic insulators, mostly with a U, the highest optical frequency at Γ, without any longitudinal shift, was typically 1% from the measured one and at worst 35% (17 crystals), and the entropy, which lacks the spins' part, up to 22% too low (4)."}, "notes": ["The force constants are from frozen waves at 8 distinct wavevectors, on a superlattice that is at least 11 Å across.", "The LO–TO splitting is from Born charges and ε∞ found by perturbation theory in our DFT code with PBEsol+U, on the crystal as relaxed in PBEsol+U, with a U of 4.38 eV on Mo, so the longitudinal modes and the highest frequency are less sure than the rest.", "The sums over the modes are given whether or not the crystal survives to each temperature, and leave out anharmonicity, thermal expansion and the spins' part.", "The sums also lack the part of the 4f electrons that are held in the core.", "An instability between the calculated wavevectors could be missed, as could a weak one to a uniform strain.", "The Debye temperature is that of a Debye spectrum with the same mean frequency, and can lie far from the usual one, which rests on the sound waves.", "The dispersion's lines are in the reciprocal axes of the conventional cell, and run from Γ up to the wave that doubles the primitive cell. A point with * is interpolated, which is least sure for the lowest branches, and can make a real mode imaginary. At ζ = 0 the longitudinal modes have their shift for that direction.", "Wavevectors q are in the reciprocal axes of the conventional cell.", "Our tests of these vibrations against measurement had no crystal with a partly filled 4f shell in the core.", "The remaining notes are on the crystal's structure and ground state.", "Ho is calculated as trivalent, with its 4f electrons held in the core, so their moment and levels are left out. Its PAW file is pslibrary's, regenerated with an added f projector that was set by agreement with VASP.", "The gap in r²SCAN+U may be too narrow, but a U on Mo or W can also open a gap in a crystal that is really a metal.", "r²SCAN+U can choose the wrong magnetic order, or give one to a crystal that really has none.", "A U can give moments to a compound with one d electron that really has none, as it does the metal SrVO₃, and VO₂, whose ions really pair."], "values": {"has_imaginary_modes": false, "highest_frequency_cm-1": 787, "optical_frequencies_at_gamma_cm-1": [81, 86, 98, 98, 109, 110, 110, 111, 121, 125, 129, 139, 139, 141, 144, 152, 163, 166, 169, 175, 191, 199, 205, 206, 228, 242, 242, 247, 254, 271, 274, 275, 294, 307, 314, 327, 329, 342, 360, 376, 382, 387, 400, 421, 437, 509, 510, 513, 516, 530, 532, 545, 559, 586, 693, 762, 787], "frequencies_at_zone_boundary_cm-1": {"q = (0, 0, 1/2)": [58, 58, 62, 62, 94, 94, 106, 106, 113, 113, 122, 122, 131, 131, 134, 134, 151, 151, 160, 160, 169, 169, 181, 181, 209, 209, 211, 211, 242, 242, 253, 253, 271, 271, 287, 287, 312, 312, 332, 332, 363, 363, 390, 390, 410, 410, 429, 429, 514, 514, 529, 529, 533, 533, 573, 573, 691, 691, 775, 775], "q = (1/2, 1/2, 1/2)": [60, 60, 80, 80, 83, 83, 100, 100, 104, 104, 109, 109, 119, 119, 129, 129, 137, 137, 176, 176, 185, 185, 196, 196, 213, 213, 214, 214, 251, 251, 268, 268, 280, 280, 306, 306, 310, 310, 348, 348, 361, 361, 378, 378, 422, 422, 434, 434, 505, 505, 516, 516, 542, 542, 565, 565, 705, 705, 760, 760], "q = (1/2, 0, 0)": [61, 69, 78, 81, 82, 86, 98, 101, 104, 104, 112, 117, 127, 141, 152, 153, 160, 162, 165, 177, 179, 182, 187, 190, 195, 201, 208, 213, 239, 242, 252, 257, 279, 282, 293, 303, 316, 320, 345, 350, 354, 357, 364, 382, 413, 418, 439, 449, 519, 531, 536, 538, 543, 546, 561, 563, 737, 744, 748, 749], "q = (0, 1/2, 1/2)": [69, 69, 81, 81, 85, 85, 97, 97, 99, 99, 113, 113, 140, 140, 166, 166, 169, 169, 178, 178, 181, 181, 183, 183, 205, 205, 205, 205, 246, 246, 250, 250, 282, 282, 304, 304, 335, 335, 342, 342, 357, 357, 376, 376, 404, 404, 427, 427, 517, 517, 539, 539, 554, 554, 563, 563, 742, 742, 750, 750], "q = (1/2, 0, 1/2)": [75, 75, 77, 77, 90, 90, 95, 95, 102, 102, 119, 119, 131, 131, 141, 141, 157, 157, 172, 172, 178, 178, 184, 184, 197, 197, 206, 206, 246, 246, 259, 259, 277, 277, 306, 306, 324, 324, 338, 338, 340, 340, 377, 377, 428, 428, 439, 439, 507, 507, 535, 535, 539, 539, 569, 569, 730, 730, 755, 755], "q = (1/2, 1/2, 0)": [76, 76, 76, 76, 87, 87, 91, 91, 105, 105, 108, 108, 113, 113, 129, 129, 169, 169, 176, 176, 181, 181, 186, 186, 212, 212, 215, 215, 243, 243, 277, 277, 287, 287, 303, 303, 322, 322, 342, 342, 351, 351, 374, 374, 421, 421, 442, 442, 517, 517, 531, 531, 534, 534, 564, 564, 715, 715, 756, 756], "q = (0, 1/2, 0)": [79, 79, 81, 81, 85, 85, 91, 91, 99, 99, 119, 119, 127, 127, 152, 152, 160, 160, 174, 174, 181, 181, 184, 184, 208, 208, 223, 223, 243, 243, 255, 255, 289, 289, 294, 294, 314, 314, 351, 351, 361, 361, 374, 374, 407, 407, 429, 429, 506, 506, 524, 524, 554, 554, 571, 571, 734, 734, 755, 755]}, "dispersion_cm-1": {"(ζ, 0, 0)": {"ζ = 0": [0, 0, 0, 81, 89, 98, 98, 109, 110, 110, 113, 121, 128, 129, 139, 141, 143, 144, 151, 163, 166, 169, 184, 196, 199, 206, 220, 228, 242, 247, 254, 254, 273, 274, 275, 294, 314, 314, 329, 342, 360, 369, 382, 387, 400, 412, 421, 437, 510, 512, 516, 520, 532, 545, 559, 586, 678, 693, 762, 787], "ζ = 1/4*": [45, 61, 78, 83, 87, 89, 98, 103, 109, 111, 117, 123, 124, 133, 138, 139, 149, 153, 161, 165, 167, 169, 187, 194, 205, 209, 212, 219, 238, 249, 255, 263, 275, 278, 286, 300, 314, 319, 330, 343, 349, 360, 378, 390, 399, 427, 429, 441, 510, 522, 526, 527, 542, 543, 559, 577, 697, 710, 760, 778], "ζ = 1/2": [61, 69, 78, 81, 82, 86, 98, 101, 104, 104, 112, 117, 127, 141, 152, 153, 160, 162, 165, 177, 179, 182, 187, 190, 195, 201, 208, 213, 239, 242, 252, 257, 279, 282, 293, 303, 316, 320, 345, 350, 354, 357, 364, 382, 413, 418, 439, 449, 519, 531, 536, 538, 543, 546, 561, 563, 737, 744, 748, 749]}, "(0, ζ, 0)": {"ζ = 0": [0, 0, 0, 85, 86, 98, 100, 109, 110, 110, 111, 122, 125, 129, 139, 139, 144, 146, 151, 163, 169, 175, 188, 191, 199, 205, 228, 230, 242, 247, 252, 254, 271, 275, 285, 294, 307, 327, 329, 342, 360, 372, 376, 382, 400, 400, 421, 437, 509, 510, 513, 529, 530, 545, 559, 586, 693, 701, 762, 787], "ζ = 1/4*": [46, 51, 74, 82, 92, 93, 95, 102, 108, 108, 115, 118, 126, 128, 131, 139, 150, 159, 163, 170, 174, 183, 186, 195, 198, 205, 222, 233, 245, 249, 255, 267, 269, 277, 283, 302, 302, 324, 334, 348, 363, 369, 375, 384, 393, 405, 425, 436, 508, 508, 520, 528, 538, 547, 565, 583, 707, 713, 758, 781], "ζ = 1/2": [79, 79, 81, 81, 85, 85, 91, 91, 99, 99, 119, 119, 127, 127, 152, 152, 160, 160, 174, 174, 181, 181, 184, 184, 208, 208, 223, 223, 243, 243, 255, 255, 289, 289, 294, 294, 314, 314, 351, 351, 361, 361, 374, 374, 407, 407, 429, 429, 506, 506, 524, 524, 554, 554, 571, 571, 734, 734, 755, 755]}, "(0, 0, ζ)": {"ζ = 0": [0, 0, 0, 81, 87, 98, 98, 109, 110, 110, 112, 121, 129, 134, 139, 139, 141, 144, 151, 163, 166, 169, 176, 199, 202, 206, 228, 233, 242, 247, 249, 254, 271, 274, 275, 294, 313, 314, 329, 330, 360, 375, 382, 387, 400, 406, 421, 437, 510, 512, 516, 530, 532, 545, 559, 586, 667, 693, 762, 787], "ζ = 1/4*": [32, 34, 62, 76, 82, 97, 97, 102, 105, 119, 121, 126, 132, 134, 136, 140, 143, 144, 155, 162, 165, 167, 177, 197, 201, 207, 217, 227, 245, 246, 248, 256, 268, 272, 282, 292, 311, 314, 331, 331, 359, 371, 386, 389, 403, 414, 418, 437, 513, 515, 518, 529, 531, 542, 563, 582, 676, 695, 765, 784], "ζ = 1/2": [58, 58, 62, 62, 94, 94, 106, 106, 113, 113, 122, 122, 131, 131, 134, 134, 151, 151, 160, 160, 169, 169, 181, 181, 209, 209, 211, 211, 242, 242, 253, 253, 271, 271, 287, 287, 312, 312, 332, 332, 363, 363, 390, 390, 410, 410, 429, 429, 514, 514, 529, 529, 533, 533, 573, 573, 691, 691, 775, 775]}}, "density_of_states": {"bin_width_cm-1": 40, "percent_of_modes": [0, 5, 14, 10, 11, 6, 8, 7, 7, 4, 6, 0, 3, 7, 3, 0, 0, 2, 3, 2]}, "mean_frequency_cm-1": 296, "mean_frequency_by_element_cm-1": {"Sr": 126, "Ho": 149, "Mo": 258, "O": 384}, "debye_temperature_of_the_mean_frequency_K": 568, "widest_gap_cm-1": 81, "branch_groups": [{"branches": 48, "range_cm-1": [0, 449], "kinetic_energy_percent": {"O": 51, "Sr": 25, "Ho": 12, "Mo": 12}}, {"branches": 8, "range_cm-1": [505, 586], "kinetic_energy_percent": {"O": 96}}, {"branches": 4, "range_cm-1": [667, 787], "kinetic_energy_percent": {"O": 96}}], "zero_point_energy_meV_per_atom": 55.1, "vibrational_free_energy_meV_per_atom": {"50 K": 55, "100 K": 53, "200 K": 40, "298 K": 20, "600 K": -82, "1000 K": -273}, "vibrational_entropy_J_per_K_mol_atoms": {"50 K": 1.9, "100 K": 6.8, "200 K": 16.4, "298 K": 24.0, "600 K": 39.5, "1000 K": 51.8}, "isochoric_heat_capacity_J_per_K_mol_atoms": {"50 K": 4.3, "100 K": 10.3, "200 K": 17.2, "298 K": 20.5, "600 K": 23.6, "1000 K": 24.4}, "isochoric_specific_heat_at_298_K_J_per_g_K": 0.385, "mean_on_site_force_constant_N_per_m": {"Sr": 101, "Ho": 271, "Mo": 481, "O": 169}, "rms_displacement_along_one_axis_at_298_K_Å": {"Sr": 0.09, "Ho": 0.062, "Mo": 0.057, "O": 0.093}, "rms_displacement_along_one_axis_at_0_K_Å": {"Sr": 0.042, "Ho": 0.029, "Mo": 0.03, "O": 0.06}, "rms_displacement_by_axis_at_298_K_Å": {"Sr": {"a": 0.091, "b": 0.091, "c": 0.088}, "Ho": {"a": 0.064, "b": 0.061, "c": 0.064}, "Mo": {"a": 0.057, "b": 0.057, "c": 0.056}, "O": {"a": 0.091, "b": 0.093, "c": 0.092}}}, "structure": {"cell": {"a": 5.764, "b": 5.803, "c": 10.098, "beta": 125.07}, "sites": [["Sr", "4e", 0.2524, 0.0351, 0.7476], ["Ho", "2a", 0, 0, 0], ["Mo", "2d", 0.5, 0, 0.5], ["O", "4e", 0.1906, 0.0194, 0.262], ["O", "4e", 0.2578, 0.6962, 0.0379], ["O", "4e", 0.3502, 0.2297, 0.0373]], "relaxed_in": "r²SCAN+U (U = 2.7 eV on Mo)", "starting_structure": "a calculated one from the Open Quantum Materials Database"}, "ground_state": {"method": "r²SCAN+U", "program": "our DFT code", "energy_above_hull_meV_per_atom": 0, "magnetic_order_without_4f_moments": "ferromagnetic"}, "notes_on_the_results": {"notes": ["The optical frequencies at Γ are without the shift of the longitudinal modes, which takes none above the highest.", "The zone's boundary is listed only where a wave doubles the cell. The softest mode there has 40% of its kinetic energy on Ho, 33% on Sr, 15% on O and 12% on Mo, and moves the atoms mostly along a. Ho moves furthest.", "The forces are those of its calculated ferromagnetic order at 0 K."]}, "run_times": {"this_property": ["Our DFT code, r²SCAN+U single point, 145 runs (spin-polarised): from 23 s (20 atoms, 96 k-points) to 2.5 min (40 atoms, 48 k-points) on 16 vCPUs, summing to 3.4 h.", "Our DFT code, PBEsol+U single point, 4 runs (20 atoms, spin-polarised): from 11 s (24 k-points, light settings) to 26 s (36 k-points) on 4 vCPUs (AMD EPYC), summing to 75 s.", "Our DFT code, PBEsol+U single point (20 atoms, 150 k-points, spin-polarised): 25 s on 16 vCPUs (AMD EPYC).", "Our DFT code, PBEsol+U search for the lowest filling of the orbitals, 2 runs (20 atoms, 8 k-points, spin-polarised, light settings): 10 s to 2.1 min each on 4 vCPUs (AMD EPYC).", "Our DFT code, PBEsol+U relaxation (20 atoms, 36 k-points, spin-polarised, 8 steps): 66 s on 16 vCPUs (AMD EPYC).", "Our DFT code, PBEsol+U single point with band energies, 3 runs (20 atoms, 150 k-points, spin-polarised): from 24 s (bands at 20 k-points) to 38 s (bands at 98 k-points) on 16 vCPUs (AMD EPYC), summing to 92 s.", "Our DFT code, PBEsol+U DFPT permittivity and Born charges with their ground state (20 atoms, 90 k-points, 360-point k-mesh for the field's response in a reduced basis, spin-polarised): 6.0 min on 16 vCPUs (AMD EPYC).", "phonopy, phonon spectrum and thermal properties from given force constants (20 atoms): 5 s on 4 vCPUs (AMD EPYC).", "phonopy, phonon density of states from given force constants (20 atoms): 3 s on 4 vCPUs (AMD EPYC).", "phonopy, phonon dispersion from given force constants (20 atoms): 2 s on 4 vCPUs (AMD EPYC).", "Together these used 57 vCPU-hours."]}}